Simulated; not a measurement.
{"formula": "Ca4PrO(BO3)3", "space_group": "Cm", "property": "the electronic and static permittivities, Born charges and optical vibrations at Γ", "method": {"name": "the dielectric response, starting from the crystal as relaxed in r²SCAN+D4", "program": "our DFT code", "run_in": "r²SCAN+D4", "as_run": ["Our DFT code calculated the response to a field by perturbation theory in r²SCAN, and the vibrations at Γ from displacements in r²SCAN+D4, for the relaxed crystal."], "by_quantity": ["birefringence: r²SCAN, of the electrons alone, at long wavelengths; in size", "electronic permittivity: r²SCAN", "refractive index: r²SCAN, of the electrons alone, at long wavelengths"], "in_general": "Perturbation theory gives the electronic permittivity and, except in most magnets, the Born charges. Where it can't take the ground state's functional, another stands in. Harmonic vibrations give the ions' part. Against measurements, r²SCAN's electronic permittivity was typically 5% off (HSE06's 2%), at worst 31% high or 66% low, and the top frequency 3%. Across 120 crystals, r²SCAN's static permittivity was typically 4% off below 20, and 21% above. Our DFT code gives the electrons' response and force constants. A repeat uses VASP. Our own scripts take slopes where runs give only forces or Berry phases, impose symmetry and sum rules, find the modes, and apply Gonze and Lee's formulas.", "caveats": ["Our PAW files hold the 4f electrons of Pr in the core, as those of a trivalent ion, so its 4f moments and levels are left out unless a method treats that shell by name."]}, "notes": ["Our DFT code calculated the response to a field by perturbation theory in r²SCAN, and the vibrations at Γ from displacements in r²SCAN+D4, for the relaxed crystal."], "caution": "Some of these results are doubtful; see the notes after them.", "structure": {"cell": {"a": 8.118, "b": 15.957, "c": 3.608, "beta": 101.38}, "sites": [["Ca", "4b", 0, 0.1138, 0], ["Ca", "4b", 0.1276, 0.3182, 0.3358], ["Pr", "2a", 0.3547, 0, 0.6656], ["B", "2a", 0.74, 0, 0.3753], ["B", "4b", 0.3126, 0.1952, 0.7578], ["O", "2a", 0.1739, 0, 0.0836], ["O", "2a", 0.567, 0, 0.2757], ["O", "4b", 0.1588, 0.8308, 0.5584], ["O", "4b", 0.3253, 0.4249, 0.4248], ["O", "4b", 0.3243, 0.2699, 0.9496], ["O", "4b", 0.4544, 0.1466, 0.7602]], "relaxed_in": "r²SCAN+D4", "starting_structure": "a measured one from the Crystallography Open Database"}, "values": {"electronic_permittivity": "3.06 (in r²SCAN)", "static_permittivity": null, "refractive_index": "1.748 (in r²SCAN)", "birefringence": "0.032 (in r²SCAN)", "lowest_optical_vibration_at_Γ_in_cm⁻¹": -22, "highest_vibration_at_Γ_without_the_longitudinal_shift_in_cm⁻¹": 1348, "highest_vibration_at_Γ_with_the_longitudinal_shift_in_cm⁻¹": 1361}, "notes_on_the_results": {"notes": ["Electronic permittivity ε∞, with the ions held: 3.08 along b, and from 2.99 to 3.10 in the plane of a and c, with a mean of 3.06. Well below the gap and above the vibrations, the mean gives a refractive index of 1.748, and the birefringence is 0.032.", "Born charges in e, as means over directions, with their range over an element's sites: Ca +2.39 to +2.43, Pr +3.84, B +1.92 to +2.10, O −2.40 to −1.85.", "The static permittivity is too unsure to count as a result. A polar vibration, at 22i cm⁻¹, is too near zero to tell whether the crystal would distort, since for such a vibration a real frequency under 26 cm⁻¹ can't be told from an imaginary one. From the electrons and the real vibrations alone, the static permittivity would be 13.5 along b, and from 8.45 to 10.3 in the plane of a and c, with a mean of 10.8.", "Optical vibrations at Γ, without the longitudinal shift, run from 22i to 1348 cm⁻¹, and number 51. The lowest one's kinetic energy is 52% O, 24% Ca and 24% Pr, and the highest one's 70% B and 29% O. With the field that a long polar wave brings, the highest frequency in any direction is 1361 cm⁻¹.", "By site, the lowest vibration's kinetic energy is 24% Pr, 20% O3, 16% Ca2 and 15% O5."], "on_the_method": {"caveats": ["The static permittivity is too unsure to count as a result. A polar vibration, at 22i cm⁻¹, is too near zero to tell whether the crystal would distort, since for such a vibration a real frequency under 26 cm⁻¹ can't be told from an imaginary one."]}}, "run_times": {"this_calculation": ["Our DFT code, r²SCAN+D4 finite-difference Γ-point phonons with their ground state (18 atoms, 48 k-points): 7.0 min on 16 vCPUs (AMD EPYC).", "Our DFT code, r²SCAN DFPT permittivity and Born charges with their ground state (18 atoms, 48 k-points): 59 s on 16 vCPUs (AMD EPYC).", "Together these used 2.1 vCPU-hours."]}}